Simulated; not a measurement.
{"formula": "Tl4Dy3ErS8", "space_group": "R-3m", "property": "refractive index and optical absorption", "method": {"name": "r²SCAN+rVV10 by independent particles, moved to HSE06's gap, without excitons, local fields, phonons or spin–orbit coupling", "program": "our DFT code", "known_error": "We have no test with 4f electrons held in the core, and in our tests on 54 other crystals with direct gaps over 1.2 eV, it missed the refractive index measured below the gap by 3% on average."}, "notes": ["If p, d or f levels of Tl form a band edge, spin–orbit coupling mixes them, which can brighten a weak or forbidden transition, though not one that parity forbids, and can shrink the spread between polarisations. The 4f electrons of Dy and Er are held in the core, so every transition from or to them is missing, and the real crystal can absorb light below these onsets.", "Spin–orbit coupling, which is left out, narrows the band gap by an estimated 0.13 eV, and may move the onsets by as much.", "The onsets share the error of HSE06's gap. In our tests on six semiconductors with 4f electrons in the core, HSE06's gap was narrower than the measured one, mostly an edge of absorption, by 0.35 eV on average and by up to 0.6.", "Coordinates of k are in the reciprocal axes of the conventional cell.", "The remaining notes are on the crystal's structure and ground state.", "Dy and Er are calculated as trivalent, with their 4f electrons held in the core, so those moments and levels are left out. Their PAW files are pslibrary's, regenerated with an added f projector that was set by agreement with VASP.", "The gap in r²SCAN+rVV10 is typically 20 to 30% too narrow, by our tests.", "With spin–orbit coupling a gap in r²SCAN+rVV10 is usually too narrow, so it needn't be nearer the real one than the gap without.", "The ground state's values with spin–orbit coupling are our DFT code's without it, plus the changes that VASP finds in r²SCAN, since our DFT code can't add it with our PAW files that hold 4f electrons in the core."], "caution": "The crystal's structure or ground state is in some doubt; see the notes after the results.", "structure": {"cell": {"a": 7.948, "c": 22.38}, "sites": [["Tl", "3a", 0, 0, 0], ["Tl", "9e", 0.5, 0, 0], ["Dy", "9d", 0.5, 0, 0.5], ["Er", "3b", 0, 0, 0.5], ["S", "6c", 0, 0, 0.2334], ["S", "18h", 0.1656, 0.8344, 0.5664]], "relaxed_in": "r²SCAN+rVV10", "starting_structure": "a calculated one from the Alexandria database"}, "values": {"refractive_index_at_long_wavelengths": 2.58, "electronic_permittivity": 6.68, "refractive_index_at_589_nm": 2.76, "refractive_index_at_589_nm_by_polarisation": {"across c": 2.73, "along c": 2.83}, "birefringence_at_long_wavelengths": 0.081, "birefringence_at_589_nm": 0.101, "abbe_number": null, "onset_of_direct_absorption_at_1_per_μm_eV": 3.27, "onset_above_band_gap_eV": 1.28, "onset_of_direct_absorption_at_10_per_μm_eV": 3.72, "direct_absorption_at_589_nm_per_μm": 0, "efficiency_of_an_ideal_solar_cell_0.5_μm_thick_by_direct_absorption_percent": 1.4}, "ground_state": {"method": "r²SCAN+rVV10", "program": "our DFT code", "energy_above_hull_meV_per_atom": 0, "magnetic_order_without_4f_moments": "none"}, "notes_on_the_results": {"notes": ["Every transition is moved up by 0.43 eV, which makes the least direct gap 2.33 eV, as in HSE06. The band gap in HSE06 is 2.00 eV, and without phonons nothing is absorbed between the two. The calculated cell is nearly 4 copies of a smaller one, whose bands it folds together, so the least direct gap here may be an indirect gap of that smaller cell.", "The transition across r²SCAN+rVV10's least direct gap, at the zone-boundary point k = (0, 0, 1.5) in this cell's folded zone, is forbidden or nearly so: its Kane energy 2|p|²/m is under 0.01 eV. The first transition at that point whose mean Kane energy is 1 eV or more lies 0.92 eV higher.", "Direct absorption that is under 1 per μm, but can still matter in a thick piece, begins at the least direct gap of 2.33 eV.", "Some polarisation reaches 1 per μm at 3.25 eV, and at 3.34 eV all of them do, a spread of 0.09 eV. By axis, it is first reached at 3.34 eV across c and 3.25 eV along c.", "Up to 9 eV, the mean ε₂, smoothed by 0.1 eV, has a peak of 16 at 4.7 eV.", "The mean index rises by 0.1484 from 656 to 486 nm, for an Abbe number of 11.9, which doesn't count, since the crystal absorbs at or near those wavelengths.", "Sunlight (AM1.5G) offers 14.7 mA/cm² above the band gap of 2.00 eV, of which a film 500 nm thick on a mirror, with no reflection at its front, absorbs 0.9 by direct transitions. With only the radiative loss of a perfect absorber with that gap, a film's efficiency would be 1.4%.", "The remaining notes are on the crystal's structure and ground state.", "The ground state's band edges weren't searched for again with spin–orbit coupling, so its gap with that may be too wide."]}, "run_times": {"this_property": ["Our DFT code, HSE06 single point with band energies (16 atoms, 25 k-points, bands at 1 k-point): 94 s on 16 vCPUs (Intel Xeon).", "Our DFT code, r²SCAN+rVV10 single point with independent-particle optics (16 atoms, 50 k-points, 166 bands, k·p interpolation between the k-points): 2.8 min on 4 vCPUs (Intel Xeon).", "Our DFT code, r²SCAN+rVV10 single point with independent-particle optics (16 atoms, 50 k-points, 1 k-point for the optics, 49 empty bands): 60 s on 4 vCPUs (Intel Xeon).", "Together these used 40 vCPU-minutes."]}}